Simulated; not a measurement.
{"formula": "Rb2MnBr6", "space_group": "Fm-3m", "property": "altermagnetism and spin splitting", "method": {"name": "r²SCAN+U+rVV10 (U = 1.7 eV on Mn)", "program": "dft", "known_error": "Its classing of a given order agreed with a second analysis for all 137 antiferromagnets in our tests, so it is as sure as the calculated order and structure."}, "notes": ["In the calculated order, spins are opposed in half of the Mn–Mn pairs at 7.28 Å and in all at 10.29 Å. The real crystal's pattern can be another.", "The remaining notes are on the crystal's structure and ground state.", "In our tests on five chlorides and bromides, the gap in r²SCAN with a U was up to 1.5 eV too narrow.", "r²SCAN+U+rVV10 can choose the wrong magnetic order, or give one to a crystal that really has none."], "values": {"is_altermagnet": false, "largest_spin_moment_within_a_sphere_μB": 3.56}, "structure": {"cell": {"a": 10.295}, "sites": [["Rb", "8c", 0.25, 0.25, 0.25], ["Mn", "4a", 0, 0, 0], ["Br", "24e", 0.2408, 0, 0]], "relaxed_in": "r²SCAN+U+rVV10 (U = 1.7 eV on Mn)", "starting_structure": "a calculated one from the Alexandria database"}, "ground_state": {"method": "r²SCAN+U+rVV10", "program": "dft", "energy_above_hull_meV_per_atom": 25, "magnetic_order": "antiferromagnetic"}, "notes_on_the_results": {"notes": ["It isn't an altermagnet, since a translation takes one spin's atoms to the other's, which makes the two spins' bands the same at every k-point. None of the orders that were searched is one."]}}